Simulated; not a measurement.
{"formula": "Rb2BiMoO4(PO4)", "space_group": "Ibca", "property": "relaxed structure and formation energy", "method": {"name": "r²SCAN", "program": "dft", "known_error": "On oxides and halides in our tests, it missed measured formation enthalpies by 0.07 eV per atom and volumes by 1% on average. Its competing phases and elements may have used any of our builds. Put on one zero, their energies agreed within 0.13 meV per atom in nine of ten, but about one magnetic run in fifty ended in another state."}, "notes": ["A learned potential took the relaxation's first steps, and DFT finished it. No distortion of lower symmetry was looked for, except any that an order of spins or orbitals brings, so the crystal may be unstable against one.", "The values with spin–orbit coupling rest on a further run, with no atom moved. All the others leave it out. In our tests on four compounds of Pb, formation energies lay 0.12 eV per atom below measured enthalpies on average without the coupling, and 0.03 below with it.", "The hull is built from a list of measured and predicted phases of these elements, in the same method. Most of those were relaxed by a learned potential and then loosely by DFT, which in a few left the potential's cell as it was.", "In our tests the cohesive energies of 22 transition metals missed by 0.4 eV per atom on average, and a compound carries its elements' errors in proportion.", "Without spin–orbit coupling, which lowers free atoms of Tl, Pb, Bi and Po, the cohesive energy is too high.", "A label such as O1 counts that element's sites, in the structure's order.", "Our list of phases has no other structure of this formula, so none was compared.", "With spin–orbit coupling a gap in r²SCAN is usually too narrow, so it needn't be nearer the real one than the gap without."], "caution": "Some of these results are doubtful; see the notes after them.", "structure": {"cell": {"a": 7.096, "b": 12.512, "c": 20.505}, "sites": [["Rb", "16f", 0.0352, 0.0829, 0.1572], ["Bi", "8d", 0.25, 0.3313, 0], ["Mo", "8e", 0, 0.25, 0.3371], ["P", "8d", 0.25, 0.0728, 0], ["O", "16f", 0.0604, 0.1397, 0.7885], ["O", "16f", 0.0814, 0.15, 0.0101], ["O", "16f", 0.2012, 0.2175, 0.3859], ["O", "16f", 0.224, 0.0008, 0.5594]], "relaxed_in": "r²SCAN", "before_relaxation": {"source": "a calculated one from the Materials Project", "space_group": "Ibca", "cell": {"a": 7.181, "b": 12.69, "c": 20.762}, "sites": [["Rb", "16f", 0.0349, 0.0827, 0.1574], ["Bi", "8d", 0.25, 0.3329, 0], ["Mo", "8e", 0, 0.25, 0.3367], ["P", "8d", 0.25, 0.0728, 0], ["O", "16f", 0.0625, 0.1399, 0.7877], ["O", "16f", 0.0817, 0.1497, 0.0101], ["O", "16f", 0.2013, 0.2162, 0.3857], ["O", "16f", 0.2237, 0.0008, 0.559]]}}, "values": {"formation_energy_eV_per_atom": -2.211, "energy_above_hull_meV_per_atom": 0, "cohesive_energy_eV_per_atom": 4.94, "band_gap_eV": 3.88, "gap_is_direct": false, "least_direct_gap_eV": 4.05, "density_g_per_cm3": 4.63, "volume_Å3_per_atom": 17.5, "magnetic_order": "none", "formation_energy_with_spin_orbit_eV_per_atom": -2.166, "band_gap_with_spin_orbit_eV": 3.61, "least_direct_gap_with_spin_orbit_eV": 3.76, "dimensions_of_bonding": 3, "is_polar": false, "nearest_neighbours_Å": {"P–O": 1.54, "Mo–O": 1.76, "Bi–O": 2.37, "Rb–O": 2.84}, "neighbours": {"Rb": "8 O at 2.84 to 3.24 Å", "Bi": "8 O at 2.37 to 2.57 Å", "Mo": "4 O (2 at 1.76 and 2 at 1.79 Å) [MoO₄ tetrahedron]", "P": "4 O (2 at 1.54 and 2 at 1.55 Å)", "O1": "1 Mo at 1.76 Å and 3 Rb (1 at 2.87, 1 at 3.07 and 1 at 3.16 Å)", "O2": "1 P at 1.55 Å, 2 Bi at 2.37 and 2.57 Å and 1 Rb at 3.15 Å", "O3": "1 Mo at 1.79 Å, 1 Bi at 2.44 Å (Mo–O–Bi 135°) and 2 Rb at 3.04 and 3.24 Å", "O4": "1 P at 1.54 Å, 1 Bi at 2.43 Å (P–O–Bi 96°) and 2 Rb at 2.84 and 2.91 Å"}, "shortest_distances_of_other_pairs_Å": {"Rb–P": 3.57, "Rb–Mo": 3.91, "Bi–Mo": 3.92, "Rb–Bi": 3.95}, "lowest_mixture_of_other_formulas": [{"formula": "Rb5BiMo4O16", "space_group": "P-1", "share_of_atoms": 0.5, "formation_energy_eV_per_atom": -2.186, "structure_is_by_analogy": true}, {"formula": "Rb3Bi2(PO4)3", "space_group": "C2/c", "share_of_atoms": 0.256, "formation_energy_eV_per_atom": -2.234, "structure_is_by_analogy": true}, {"formula": "Rb3Bi5(PO4)6", "space_group": "C2/c", "share_of_atoms": 0.244, "formation_energy_eV_per_atom": -2.173, "structure_is_by_analogy": true}], "energy_above_that_mixture_meV_per_atom": -16}, "notes_on_the_results": {"notes": ["Through its 8 O, Bi shares edges with 2 Bi and 2 P, and corners with 2 Mo and 2 P. Through its 4 O, Mo shares corners with 2 Bi. Through its 4 O, P shares edges with 2 Bi, and corners with 2 Bi. That count leaves out Rb.", "The formation energy is relative to bcc Rb, rhombohedral Bi, bcc Mo, black P (measured enthalpies usually start from red P or else from white P, which lies higher) and O₂ molecules.", "The relaxed crystal is itself among the listed phases, one from the Materials Project, and the Materials Project or the COD lists a sample in its space group.", "No moments survive from a start with parallel spins.", "The band gap is indirect, from a point near k = (0.45, 0.03, 0.06) to the zone-boundary point k = (0, 0, 1). The least direct gap lies at the zone-boundary point k = (0, 0, 1). Here k is in the reciprocal axes of the conventional cell.", "Its band edges weren't searched for again with spin–orbit coupling, so its gap with that may be too wide.", "Without spin–orbit coupling, a wide gap in r²SCAN of an oxide of Bi is typically within about 10% of the measured edge of absorption."]}, "run_times": {"relaxation_and_ground_state": ["The learned potential PET-MAD, first guess at the structure, which DFT may not use (52 atoms): 17 s on 4 vCPUs (AMD EPYC).", "r²SCAN single point, 2 runs (52 atoms): 19 s (16 k-points, spin-polarised) and 47 s (48 k-points) on 16 vCPUs.", "r²SCAN single point (52 atoms, 9 k-points): 39 s on 4 vCPUs (Intel Xeon).", "r²SCAN relaxation (52 atoms, 16 k-points, 5 steps): 22 s on 16 vCPUs (Intel Xeon).", "r²SCAN single point with band energies, 3 runs (52 atoms, 16 k-points): from 12 s (bands at 21 k-points) to 19 s (bands at 36 k-points) on 16 vCPUs (AMD EPYC), summing to 43 s.", "r²SCAN+SOC single point with band energies (52 atoms, 9 k-points, bands at 12 k-points): 43 s on 16 vCPUs (AMD EPYC).", "Together these used 50 vCPU-minutes."]}}